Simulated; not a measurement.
{"formula": "C2H7K2NO13V2", "space_group": "P-1", "property": "electric field gradients and quadrupole couplings", "method": {"name": "r²SCAN+U+rVV10 (U = 1 eV on V)", "program": "dft", "known_error": "In our tests on 74 crystals, none a known magnet or with a U, 83 quadrupole couplings lay typically 10% from the measured ones, but small ones can be far off, and in four salts with nearly degenerate d orbitals Fe's Mössbauer splittings were mostly 1.6 to 3 times too large."}, "notes": ["The gradients are for atoms at rest. Vzz is the tensor's principal value of largest size. A coupling is the size of eQVzz/h, for the isotope's tabulated quadrupole moment Q (Stone, IAEA, INDC(NDS)-0833, 2021). A site's number counts its element's sites in the structure's order.", "Our tests had no ²H, and no ¹⁴N in a molecule. Where water or a CH₃, NH₃ or NH₄ group turns, a measured coupling is an average, and can be far smaller.", "The remaining notes are on the crystal's structure and ground state.", "In our tests on oxides, the gap in r²SCAN with a U missed measured ones by 0.5 eV on average, and was about as often too wide as too narrow."], "caution": "Some of these results are doubtful; see the notes after them.", "structure": {"cell": {"a": 7.538, "b": 7.839, "c": 11.692, "alpha": 71.99, "beta": 72.96, "gamma": 65.67}, "sites": [["K", "2i", 0.2096, 0.4505, 0.0752], ["K", "2i", 0.2805, 0.2205, 0.5131], ["V", "2i", 0.1839, 0.6331, 0.6278], ["V", "2i", 0.3166, 0.8018, 0.8109], ["C", "2i", 0.2842, 0.7644, 0.23], ["C", "2i", 0.4601, 0.5839, 0.2543], ["O", "2i", 0.0246, 0.4853, 0.7117], ["O", "2i", 0.0419, 0.8756, 0.833], ["O", "2i", 0.0872, 0.3158, 0.3316], ["O", "2i", 0.1356, 0.8983, 0.5776], ["O", "2i", 0.1363, 0.6758, 0.8281], ["O", "2i", 0.1747, 0.2395, 0.9476], ["O", "2i", 0.2519, 0.5788, 0.4949], ["O", "2i", 0.2877, 0.059, 0.7495], ["O", "2i", 0.3277, 0.7972, 0.611], ["O", "2i", 0.3528, 0.7525, 0.9486], ["O", "2i", 0.4087, 0.4109, 0.7025], ["O", "2i", 0.4588, 0.443, 0.2241], ["O", "2i", 0.4905, 0.9362, 0.7159], ["N", "2i", 0.2487, 0.8988, 0.3052], ["H", "2i", 0.1124, 0.157, 0.0119], ["H", "2i", 0.1141, 1.0077, 0.2955], ["H", "2i", 0.1532, 0.7258, 0.2496], ["H", "2i", 0.2386, 0.8291, 0.396], ["H", "2i", 0.3109, 0.832, 0.1328], ["H", "2i", 0.225, 0.1823, 0.8761], ["H", "2i", 0.3587, 0.9585, 0.2824]], "relaxed_in": "r²SCAN+U+rVV10 (U = 1 eV on V)", "starting_structure": "a measured one from the Crystallography Open Database"}, "values": {"sites": {"K1": {"Vzz_1e21_V_per_m2": 1.4, "asymmetry": 0.89, "isotope": "39K", "quadrupole_coupling_size_MHz": 2.05, "highest_NQR_line_MHz": 1.15}, "K2": {"Vzz_1e21_V_per_m2": 1.8, "asymmetry": 0.97, "isotope": "39K", "quadrupole_coupling_size_MHz": 2.63, "highest_NQR_line_MHz": 1.5}, "V1": {"Vzz_1e21_V_per_m2": 4.3, "asymmetry": 0.91, "Vzz_axis": "along c", "isotope": "51V", "quadrupole_coupling_size_MHz": 5.41, "highest_NQR_line_MHz": 1.06}, "V2": {"Vzz_1e21_V_per_m2": 3.72, "asymmetry": 0.39, "Vzz_axis": "at 33° to its shortest bond (to O)", "isotope": "51V", "quadrupole_coupling_size_MHz": 4.68, "highest_NQR_line_MHz": 0.987}, "C1": {"Vzz_1e21_V_per_m2": 3.33, "asymmetry": 0.38}, "C2": {"Vzz_1e21_V_per_m2": 3.86, "asymmetry": 0.52}, "O1": {"Vzz_1e21_V_per_m2": 27.4, "asymmetry": 0.58, "isotope": "17O", "quadrupole_coupling_size_MHz": 17.0, "highest_NQR_line_MHz": 4.81}, "O2": {"Vzz_1e21_V_per_m2": 26.5, "asymmetry": 0.6, "isotope": "17O", "quadrupole_coupling_size_MHz": 16.4, "highest_NQR_line_MHz": 4.63}, "O3": {"Vzz_1e21_V_per_m2": 25.7, "asymmetry": 0.63, "isotope": "17O", "quadrupole_coupling_size_MHz": 15.9, "highest_NQR_line_MHz": 4.47}, "O4": {"Vzz_1e21_V_per_m2": 26.9, "asymmetry": 0.61, "isotope": "17O", "quadrupole_coupling_size_MHz": 16.6, "highest_NQR_line_MHz": 4.69}, "O5": {"Vzz_1e21_V_per_m2": 26.5, "asymmetry": 0.48, "isotope": "17O", "quadrupole_coupling_size_MHz": 16.4, "highest_NQR_line_MHz": 4.72}, "O6": {"Vzz_1e21_V_per_m2": -13.7, "asymmetry": 0.85, "isotope": "17O", "quadrupole_coupling_size_MHz": 8.49, "highest_NQR_line_MHz": 2.3}, "O7": {"Vzz_1e21_V_per_m2": 0.61, "asymmetry": 0.9, "isotope": "17O", "quadrupole_coupling_size_MHz": 0.379, "highest_NQR_line_MHz": 0.102}, "O8": {"Vzz_1e21_V_per_m2": 26.7, "asymmetry": 0.57, "isotope": "17O", "quadrupole_coupling_size_MHz": 16.5, "highest_NQR_line_MHz": 4.7}, "O9": {"Vzz_1e21_V_per_m2": 25.9, "asymmetry": 0.45, "isotope": "17O", "quadrupole_coupling_size_MHz": 16.0, "highest_NQR_line_MHz": 4.63}, "O10": {"Vzz_1e21_V_per_m2": -1.03, "asymmetry": 0.6, "isotope": "17O", "quadrupole_coupling_size_MHz": 0.635, "highest_NQR_line_MHz": 0.179}, "O11": {"Vzz_1e21_V_per_m2": -10.6, "asymmetry": 0.97, "isotope": "17O", "quadrupole_coupling_size_MHz": 6.56, "highest_NQR_line_MHz": 1.75}, "O12": {"Vzz_1e21_V_per_m2": 10.8, "asymmetry": 0.99, "isotope": "17O", "quadrupole_coupling_size_MHz": 6.68, "highest_NQR_line_MHz": 1.77}, "O13": {"Vzz_1e21_V_per_m2": 26.8, "asymmetry": 0.58, "isotope": "17O", "quadrupole_coupling_size_MHz": 16.6, "highest_NQR_line_MHz": 4.71}, "N": {"Vzz_1e21_V_per_m2": 2.92, "asymmetry": 0.26, "isotope": "14N", "quadrupole_coupling_size_MHz": 1.45, "highest_NQR_line_MHz": 1.18}, "H1": {"Vzz_1e21_V_per_m2": 3.82, "asymmetry": 0.11, "isotope": "2H", "quadrupole_coupling_size_MHz": 0.264, "highest_NQR_line_MHz": 0.205}, "H2": {"Vzz_1e21_V_per_m2": 2.78, "asymmetry": 0.05, "isotope": "2H", "quadrupole_coupling_size_MHz": 0.192, "highest_NQR_line_MHz": 0.146}, "H3": {"Vzz_1e21_V_per_m2": 2.6, "asymmetry": 0.09, "isotope": "2H", "quadrupole_coupling_size_MHz": 0.18, "highest_NQR_line_MHz": 0.139}, "H4": {"Vzz_1e21_V_per_m2": 2.92, "asymmetry": 0.02, "isotope": "2H", "quadrupole_coupling_size_MHz": 0.202, "highest_NQR_line_MHz": 0.153}, "H5": {"Vzz_1e21_V_per_m2": 2.6, "asymmetry": 0.07, "isotope": "2H", "quadrupole_coupling_size_MHz": 0.179, "highest_NQR_line_MHz": 0.138}, "H6": {"Vzz_1e21_V_per_m2": 3.72, "asymmetry": 0.11, "isotope": "2H", "quadrupole_coupling_size_MHz": 0.257, "highest_NQR_line_MHz": 0.2}, "H7": {"Vzz_1e21_V_per_m2": 2.31, "asymmetry": 0.05, "isotope": "2H", "quadrupole_coupling_size_MHz": 0.16, "highest_NQR_line_MHz": 0.122}}}, "ground_state": {"method": "r²SCAN+U+rVV10", "program": "dft", "energy_above_hull_meV_per_atom": 447, "magnetic_order": "none"}, "notes_on_the_results": {"notes": ["By Löwdin's projections, V1's d orbitals hold 3.26 electrons, and dxy + dx²−y² − (dxz + dyz)/2 − dz² is +0.06, with z along the axis of Vzz; V2's d orbitals hold 3.26 electrons, and dxy + dx²−y² − (dxz + dyz)/2 − dz² is +0.04, with z along the axis of Vzz. These counts move charge from anions to cations, so they compare only between sites with like neighbours, and to about 0.03 electron. A positive imbalance makes Vzz more positive, but uneven p orbitals, which aren't counted, often outweigh it.", "Where the asymmetry is near 1, Vzz's sign and axis say little."]}, "run_times": {"this_property": ["r²SCAN+U+rVV10 single point with electric field gradients (54 atoms, 80 k-points): 59 s on 16 vCPUs (Intel Xeon).", "r²SCAN+U+rVV10 single point (54 atoms, 80 k-points): 72 s on 16 vCPUs (Intel Xeon).", "Together these used 35 vCPU-minutes."]}}